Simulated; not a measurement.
{"formula": "CuMgVO4", "space_group": "Cmcm", "property": "doping limits", "method": {"name": "r²SCAN supercells of the charged native defects, at one k-point, corrected for their size, and set against HSE06's band edges", "program": "VASP 6.6.1, with our DFT code for the band edges and the permittivity, and pydefect 0.10.1 for the correction", "known_error": "Where two crystals' limits differed by 0.75 eV or more, the one with the lower value had reached the higher measured carrier density in 26 of 26 p-type pairs, mostly against three oxides, and 36 of 47 n-type ones, and in wide gaps the limits can be too hopeful by 0.7 eV or more."}, "notes": ["The limits are from vacancies of Cu, Mg, V and O; interstitial Cu, Mg, V and O; the antisites O on Cu, O on Mg, O on V, Cu on O, Mg on O, Mg on Cu, V on O, V on Cu, V on Mg, Cu on Mg, Cu on V and Mg on V. Net charges are in brackets, with any spin. With its electrons paired, each is taken at its usual charges, or, if it has none, at growing charges of both signs, up to one that is too great for it, and beyond 4 only as far as its ions' full charges lead. Unpaired electrons are tried where one of those states has a level for them. A listed state needn't be the defect's stable one anywhere in the gap, and at a high charge may include carriers that the host traps beside it. The supercell has 84 atoms, and its images lie 9.6 Å apart. There, at one mean-value k-point, away from Γ, VASP relaxed 145 defect structures with PBEsol, and then, with r²SCAN, each defect's best at each charge that it held. A relaxation stops, often at its first step in the second functional, once it is predicted to gain under 4 meV more in the first or 8 meV in the second, and that gain is counted. One that runs out of steps may have up to 50 meV left. The size correction (after Kumagai and Oba) uses a static permittivity of 9.6 to 16.5 by axis.", "A limit is the Fermi level at which the first of these native defects costs nothing, and says nothing of whether a dopant dissolves or is shallow.", "The remaining notes are on the crystal's structure and ground state.", "r²SCAN binds monovalent Cu in oxides too weakly against divalent Cu and the metal, by about 0.1 eV for each Cu atom in our test against measurement. So it makes Cu₂O unstable against CuO and Cu, though the real one is stable.", "r²SCAN puts Cu's and Ag's filled d levels too high, so such a compound's gap is typically 0.8 to 1.5 eV too narrow, and can close."], "caution": "Some of these results are doubtful; see the notes after them.", "values": {"host_band_gap_eV": 2.64, "p_type_limit_above_valence_band_eV": 0.16, "n_type_limit_below_conduction_band_eV": 1.45, "growth_for_these_limits": "the best for each doping", "are_only_lower_bounds": true}, "structure": {"cell": {"a": 5.7, "b": 8.624, "c": 6.246}, "sites": [["Cu", "4c", 0, 0.3362, 0.25], ["Mg", "4a", 0, 0, 0], ["V", "4c", 0, 0.6436, 0.25], ["O", "8f", 0, 0.2412, 0.5299], ["O", "8g", 0.2479, 0.0231, 0.25]], "relaxed_in": "r²SCAN", "starting_structure": "a calculated one from the Materials Project"}, "ground_state": {"method": "r²SCAN", "program": "our DFT code", "energy_above_hull_meV_per_atom": 19, "magnetic_order": "none"}, "notes_on_the_results": {"notes": ["Aligned by the mean electrostatic potential, HSE06's valence-band top lies 0.94 eV below r²SCAN's, and its conduction-band bottom 0.35 eV above r²SCAN's, whose gap is 1.35 eV with the supercell's settings. HSE06 can make a gap this wide too narrow, and both limits too hopeful. In our tests the limits were up to 0.7 eV too hopeful in main-group oxides and nitrides, and the gaps fell shortest in salts, while those of titanates and a tantalate were about right. The chemical potentials are bounded by the crystal's competing phases, calculated in our DFT code with r²SCAN at 0 K, and by O₂ at 1000 K and 1 bar, with free energies from CODATA and the NIST-JANAF tables. Any lower form of its own formula is ignored. These energies put the crystal 19 meV per atom above its competing phases of other formulas, which is within the functional's error, so it is taken as level with them, which narrows the chemical potentials' range or fixes them.", "p-type limit: 0.16 eV, counted from the valence-band top into the gap. With the Fermi level there, V on Mg (2+, spin 1/2) and Mg on Cu (+) cost nothing. By HSE06's edges that is too near the edge to tell whether p-type doping is hindered. This is with chemical potentials, counted from the elements at 0 K, of 0.00 eV for Cu, −4.82 eV for Mg, −5.09 eV for V and −1.54 eV for O, in equilibrium with elemental Cu, solid CuO from the Materials Project and solid Mg₂V₂O₇ from the Materials Project.", "In that growth, with the Fermi level at the valence-band top, the formation energies, in the order in which the donors would pin it, are −0.32 eV for V on Mg (2+, spin 1/2), −0.16 eV for Mg on Cu (+), −0.12 eV for V on Mg (3+), 0.20 eV for V on Mg (+, spin 1), 0.86 eV for V on Cu (3+, spin 1/2), 0.58 eV for the O vacancy (2+), 1.19 eV for Cu on O (4+, spin 1/2), 1.83 eV for Mg on O (4+), 1.43 eV for Cu on O (3+), 0.99 eV for V on Cu (2+, spin 1), 2.42 eV for Mg on O (3+, spin 1/2), 1.68 eV for interstitial Mg (2+), 2.81 eV for interstitial V (3+, spin 1), 5.57 eV for interstitial V (5+), 2.33 eV for Cu on O (2+, spin 1/2), 5.93 eV for V on O (5+), 5.30 eV for V on O (4+, spin 1/2), 1.68 eV for interstitial Cu (+), 5.68 eV for V on O (3+, spin 2), 1.91 eV for V on Cu (+, spin 3/2), 1.97 eV for the O vacancy (+, spin 1/2), 4.03 eV for interstitial V (2+, spin 3/2), 4.72 eV for Mg on O (2+), 2.91 eV for interstitial Mg (+, spin 1/2), 6.01 eV for V on O (2+, spin 3/2), 3.16 eV for Cu on O (+) and 8.14 eV for V on O (+, spin 1). Where a defect costs more at a greater charge, by these energies it never takes that charge with the Fermi level in the gap. For a lower form of V on O (5+) there is only a rough estimate from PBEsol, by which it would pin the Fermi level later. V on Mg (2+, spin 1/2) has 6 O at 1.96 to 1.99 Å, where Mg had 6 O at 2.09 to 2.12 Å.", "n-type limit: 1.45 eV, counted from the conduction-band bottom into the gap. With the Fermi level there, the Cu vacancy (−) costs nothing. This is with chemical potentials, counted from the elements at 0 K, of 0.00 eV for Cu, −4.76 eV for Mg, −5.14 eV for V and −1.54 eV for O, in equilibrium with elemental Cu, solid CuO from the Materials Project, solid Mg₂V₂O₇ from the Materials Project and solid Mg₃V₂O₈ from the Materials Project.", "In that growth, with the Fermi level at the conduction-band bottom, the formation energies, in the order in which the acceptors would pin it, are −1.45 eV for the Cu vacancy (−), −1.00 eV for Cu on Mg (−), −1.77 eV for the Mg vacancy (2−), −0.50 eV for the Mg vacancy (−, spin 1/2), −1.02 eV for the V vacancy (4−, spin 1/2), −0.64 eV for O on Mg (4−), −0.79 eV for the V vacancy (5−), −0.38 eV for Cu on V (3−, spin 1/2), −0.20 eV for O on Mg (3−, spin 1/2), −0.05 eV for Cu on V (4−), 0.24 eV for Mg on V (3−), 0.18 eV for interstitial O (2−), 0.52 eV for O on Cu (2−, spin 1/2), 0.63 eV for Mg on V (2−, spin 1/2), 1.90 eV for O on V (5−), 0.86 eV for O on Mg (2−, spin 1), 1.72 eV for O on V (4−, spin 1/2), 1.73 eV for O on V (3−, spin 1), 2.05 eV for O on V (2−, spin 3/2), 1.19 eV for interstitial O (−, spin 1/2), 1.62 eV for O on Cu (−), 2.34 eV for O on Mg (−, spin 1/2), 3.21 eV for O on V (−, spin 2) and 9.50 eV for V on O (−, spin 2). Where a defect costs more at a greater charge, by these energies it never takes that charge with the Fermi level in the gap. Around the Cu vacancy (−), its 4 nearest O (at first 1.93 to 2.16 Å away) move about 0.1 Å outwards.", "Interstitial V (4+), O on Cu (+), O on Mg (2+), O on Mg (+), O on V (+), V on O (7+), V on O (6+) and V on Cu (4+) are left out, since each doesn't hold that charge here, and takes electrons from the valence band or from distant atoms. O on Cu (3−), O on V (7−), O on V (6−), Cu on O (−), Mg on O (2−), Mg on O (−), V on O (3−) and V on O (2−) are left out, since each doesn't hold that charge here, and gives electrons to the conduction band or to distant atoms. Whether a defect holds a charge was tested only in PBEsol or r²SCAN, so a state that is left out might be held with the Fermi level between r²SCAN's band edge and HSE06's. The p-type limit lies beyond r²SCAN's own band edge, so such a state could pin the Fermi level sooner. A hole or an electron in a wide orbital that is made of a band's own states is taken to move with that band's edge from r²SCAN to HSE06. The formation energies above include that change, which is 0.35 eV for the V vacancy (4−, spin 1/2).", "A self-trapped hole in the perfect crystal, which isn't counted here, costs nothing with the Fermi level 0.19 eV above the valence-band top, so by this method it pins the Fermi level there first."]}, "run_times": {"this_property": ["Our DFT code, r²SCAN single point (14 atoms, 60 k-points): 9 s on 4 vCPUs (AMD EPYC).", "Our DFT code, HSE06 single point with band energies (14 atoms, 180 k-points, bands at 3 k-points): 1.7 min on 16 vCPUs (AMD EPYC).", "Our DFT code, r²SCAN single point with band energies (14 atoms, 180 k-points, bands at 4 k-points): 14 s on 4 vCPUs (AMD EPYC).", "Our DFT code, r²SCAN DFPT Γ-point phonons, permittivity and Born charges with their ground state (14 atoms, 128 k-points, further k-points of its own for the field's response): 36 s on 16 vCPUs (AMD EPYC).", "pydefect, finite-size charge corrections, 217 runs: 2 to 4 s each on 4 vCPUs, summing to 8.6 min.", "Its runs, timed or not, include those on the perfect crystal, and any on an element, but not those behind its hull of competing phases."]}}